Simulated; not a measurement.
{"series": "The hops that limit the travel of guests between the sites in 3C-SiC, at the charge +1", "what_changes": "the guest", "about": "These values are gathered from the members' own records, and the series may have further members that aren't given here. A pair of members is compared in the methods that have both. The methods disagree on it if two put it in opposite orders, each by more than any stated margin, and it's otherwise too close to tell if one is within that margin. Signs are counted likewise. A percentage is null where the mean size is within the margin. Agreement between methods doesn't show that they're right.", "quantities": [{"quantity": "the migration volume, in Å³", "methods_and_checks": ["Plane-wave PAW DFT, from supercells' stresses, with each method on its own lattice. This kind missed its check against measurements. The main methods missed five measured migration volumes, all small, by 93% of their mean size on average. Only one was in a host with a gap, germanium, where r²SCAN has the right sign but over twice the size. No saddle's anisotropy was checked. A migration volume can depend on the supercell's size, mostly in oxides and Ge. In r²SCAN a larger supercell changed 13 of 77 migration volumes by over 10% and 0.5 Å³, with a median of 19% among those. Ten of them were among the 32 in oxides, and two among the five in Ge."], "members": [{"member": "an interstitial Ag", "r²SCAN": 0.9, "HSE06": 0.8, "PBEsol": 0.4}, {"member": "an interstitial As", "note": "The atom that moves most is C. By the search, a change of spin on the way could lower the barrier. In its lowest form the added As has taken a site of C, and the lattice nearby has made room for the C that it ousted.", "r²SCAN": -6.2, "HSE06": -6.2, "PBEsol": -5.9}, {"member": "an interstitial Au", "note": "In its lowest form the added Au has taken a site of Si, and the atom between the sites is the Si that it ousted.", "r²SCAN": 2.1, "HSE06": 1.8, "PBEsol": 1.6}, {"member": "an interstitial Cl", "note": "The atom that moves most is Si.", "r²SCAN": 1.1, "HSE06": 1.0, "PBEsol": 1.2}, {"member": "an interstitial Co", "r²SCAN": 3.8, "HSE06": 3.3, "PBEsol": 3.7}, {"member": "an interstitial Cr", "r²SCAN": 4.0, "HSE06": 3.7, "PBEsol": 4.0}, {"member": "an interstitial Cu", "r²SCAN": 1.9, "HSE06": 1.9, "PBEsol": 1.8}, {"member": "an interstitial H", "r²SCAN": -0.9, "HSE06": -0.8, "PBEsol": -0.7}, {"member": "an interstitial K", "note": "The atom that moves most is C. By the search, a change of spin on the way could lower the barrier.", "r²SCAN": 3.1, "HSE06": 3.2, "PBEsol": 3.1}, {"member": "an interstitial Li", "r²SCAN": 1.6, "HSE06": 1.5, "PBEsol": 1.6}, {"member": "an interstitial Mn", "note": "By the search, a change of spin on the way could lower the barrier.", "r²SCAN": 7.7, "HSE06": 7.9, "PBEsol": 7.4}, {"member": "an interstitial Mo", "note": "The atom that moves most is Si.", "r²SCAN": 0.2, "HSE06": 0.3, "PBEsol": 0.0}, {"member": "an interstitial N", "note": "By the search, a change of spin on the way could lower the barrier.", "r²SCAN": -1.4, "HSE06": -1.5, "PBEsol": -1.6}, {"member": "an interstitial Na", "r²SCAN": 1.0, "HSE06": 0.9, "PBEsol": 1.0}, {"member": "an interstitial P", "note": "The atom that moves most is C. By the search, a change of spin on the way could lower the barrier. In its lowest form the added P has taken a site of C, and the lattice nearby has made room for the C that it ousted.", "r²SCAN": -6.1, "HSE06": -6.0, "PBEsol": -5.6}, {"member": "an interstitial Pd", "r²SCAN": 0.5, "HSE06": 0.7, "PBEsol": 0.0}, {"member": "an interstitial W", "note": "The atom that moves most is Si.", "r²SCAN": -2.6, "HSE06": -2.8, "PBEsol": -2.6}], "agreement": {"margin": 0.7, "all methods": {"on_each_member's_sign": {"agree": 13, "disagree": 0, "too_close_to_tell": 4}, "on_each_pair's_order": {"agree": 110, "disagree": 0, "too_close_to_tell": 26}}, "HSE06 against r²SCAN": {"on_each_member's_sign": {"agree": 15, "disagree": 0, "too_close_to_tell": 2}, "on_each_pair's_order": {"agree": 115, "disagree": 0, "too_close_to_tell": 21}, "mean_difference": -0.0588, "mean_absolute_difference_as_percent_of_the_mean_size": 5.8, "mean_absolute_difference_in_changes_between_members_as_percent_of_their_mean_size": 5.6}, "PBEsol against r²SCAN": {"on_each_member's_sign": {"agree": 13, "disagree": 0, "too_close_to_tell": 4}, "on_each_pair's_order": {"agree": 113, "disagree": 0, "too_close_to_tell": 23}, "mean_difference": -0.0765, "mean_absolute_difference_as_percent_of_the_mean_size": 7.8, "mean_absolute_difference_in_changes_between_members_as_percent_of_their_mean_size": 8.2}}}]}